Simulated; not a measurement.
{"formula": "Bi2S3", "space_group": "Pnma", "property": "Bader charges", "method": {"name": "r²SCAN+rVV10, with Bader's analysis of the density", "program": "our DFT code", "known_error": "In our tests on over 100 crystals, our DFT code's and VASP's mean charges of an element differed by 0.01 e in the median, and by about 0.3 e at most, in perchlorates, where our DFT code's match a calculation with all the electrons."}, "notes": ["Sites are numbered by element in the order of the structure's list, and are given only where an element's atoms differ by 0.05 e or more.", "A Bader charge is not an oxidation state: in a salt it's usually smaller, and in an alloy it also counts how the atoms share the space.", "Our own script averages the atoms' charges, and gives any maximum of the density on a bond between two like atoms of a non-metal or metalloid to those atoms.", "The values leave out spin–orbit coupling.", "The remaining notes are on the crystal's structure and ground state.", "Without spin–orbit coupling, the gap in r²SCAN+rVV10 of a compound of Pb, Bi or Po can be far wider than the real one, as it is in PbTe and Bi₂Te₃.", "With spin–orbit coupling a gap in r²SCAN+rVV10 is usually too narrow, so it needn't be nearer the real one than the gap without."], "caution": "The crystal's structure or ground state is in some doubt; see the notes after the results.", "values": {"mean_charges_e": {"Bi": 1.36, "S": -0.91}, "charges_of_unlike_sites_e": {"S1": -0.93, "S2": -0.87, "S3": -0.92}, "mean_basin_volumes_Å3": {"Bi": 22.6, "S": 26.8}}, "structure": {"cell": {"a": 11.361, "b": 3.987, "c": 11.076}, "sites": [["Bi", "4c", 0.0132, 0.25, 0.1742], ["Bi", "4c", 0.3393, 0.25, 0.9672], ["S", "4c", 0.0491, 0.25, 0.6286], ["S", "4c", 0.2141, 0.25, 0.3067], ["S", "4c", 0.3784, 0.25, 0.5573]], "relaxed_in": "r²SCAN+rVV10", "starting_structure": "a measured one from the Crystallography Open Database"}, "ground_state": {"method": "r²SCAN+rVV10", "program": "our DFT code", "energy_above_hull_meV_per_atom": 0, "magnetic_order": "none"}, "notes_on_the_results": {"notes": ["The remaining notes are on the crystal's structure and ground state.", "Only estimates put some other structures of this formula higher, so one may still be lower. They rest partly on a stored DFT result in ABINIT's r²SCAN, shifted by a fit to the scale of our DFT code's r²SCAN+rVV10, and partly on a structure that a learned potential relaxed, and DFT didn't."]}, "run_times": {"this_property": ["Our DFT code, r²SCAN+rVV10 single point with Bader charges (20 atoms, 90 k-points): 20 s on 16 vCPUs (AMD EPYC)."]}}